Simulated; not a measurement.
{"material": "Si/Si₀.₅Ge₀.₅ on Si(110)", "family": "junctions of silicon, germanium and tin", "design": {"substrate": "Si", "face": "110", "first": "Si", "second": "Si0.5Ge0.5"}, "junction": "Si/Si₀.₅Ge₀.₅ on Si(110)", "substrate": "Si", "face": "110", "method": "VASP. Each layer is strained to the substrate's lattice and relaxed in r²SCAN+rVV10. Its band edges are HSE06's, plus the shift that spin–orbit coupling gives the valence edge in r²SCAN. A superlattice of the two, relaxed in r²SCAN, lines them up. An alloy's conduction edge is the centre of its lowest unfolded valley. Its valence edge comes from the centre of its cell's three top levels, split again by the standard three-band formula, with its parents' calculated splitting under this strain and the cell's own strength of spin–orbit coupling.", "check_against_measurements": {"summary": "Against 19 measured junctions on (001), the barrier for holes missed by 0.10 eV on average, which passed narrowly. Most were measured by only one laboratory each, 17 have pure silicon as one side, and only three differ in tin, by up to 10%. The four barriers for electrons all join silicon to alloys with at most 35% germanium, so those in germanium-rich or tin alloys are unchecked, as are junctions of germanium with its tin alloys, the (110) face and the gaps.", "properties": {"barrier for holes": {"bar": "met", "least_change_taken_as_resolved": "0.2 eV"}, "barrier for electrons": {"bar": "missed, with only four measured junctions against the six needed, though those were 0.05 eV off on average", "least_change_taken_as_resolved": "0.2 eV"}}}, "limits": "The atoms are at rest and the interfaces abrupt. Each layer is taken as coherent and uniform, whether or not it could be grown so. This method's gaps are mostly too small, by up to about 0.3 eV in cubic III–V compounds, 0.5 in cubic II–VI ones and 0.9 in ZnO, so it can close a narrow gap that is really open. Against the centre of the top levels in cells of 256 atoms, in r²SCAN without spin–orbit coupling, an alloy's valence edge was mostly within 0.04 eV, but up to 0.12 too low in alloys of very unlike anions, whose highest, partly localised level lay up to 0.18 above it. The small cell also mixes the valleys, so the conduction edge can lie 0.3 eV above the cell's lowest level, and is then uncertain by about 0.1.", "definition": "A barrier is the step in energy that a carrier meets in passing from the first layer into the second, as the mean of the superlattice's two interfaces. For electrons it is the second layer's conduction edge less the first's, and for holes the first layer's valence edge less the second's.", "barriers_eV": {"HSE06": {"electrons": 0.11, "holes": -0.512}, "HSE06 with spin–orbit coupling": {"electrons": 0.11, "holes": -0.539}}, "alignment_as_calculated": "of type II, with electrons in the first layer and holes in the second, whose edges lie 0.58 eV apart, though its smaller barrier is near enough to zero for the method's error to change the type", "first_layer": {"material": "Si", "cell": "four atoms", "unstrained_a_by_Vegards_law_A": 5.432, "mean_strain_in_plane_percent": 0.0, "strain_along_growth_axis_percent": -0.0, "mean_tensile_stress_in_plane_GPa": 0.0, "mean_bond_lengths_A": {"Si–Si": 2.352}, "band_gap_eV": {"HSE06": 1.138, "HSE06 with spin–orbit coupling": 1.123}, "HSE06_valleys_above_conduction_edge_eV": {"Δ": [-0.0, -0.0, 0.0], "X": [0.15, 0.15, 0.15], "L": [1.1, 1.1, 1.1, 1.1], "Γ": [2.18]}, "r2SCAN_splitting_of_top_two_valence_bands_eV": 0.0, "structure_before_relaxing": {"cell_A": [[3.841, 0.0, 0.0], [0.0, 5.432, 0.0], [0.0, 0.0, 3.841]], "symbols": ["Si", "Si", "Si", "Si"], "positions_A": [[0.0, 0.0, 0.96], [0.0, 1.358, 2.881], [1.92, 2.716, 2.881], [1.92, 4.074, 0.96]]}, "structure_after_relaxing": {"cell_A": [[3.841, 0.0, 0.0], [0.0, 5.432, 0.0], [0.0, 0.0, 3.841]], "symbols": ["Si", "Si", "Si", "Si"], "positions_A": [[0.0, 0.0, 0.96], [0.0, 1.358, 2.881], [1.92, 2.716, 2.881], [1.92, 4.074, 0.96]]}}, "second_layer": {"material": "Si0.5Ge0.5", "cell": "one special quasirandom structure of 32 atoms", "unstrained_a_by_Vegards_law_A": 5.541, "mean_strain_in_plane_percent": -1.97, "strain_along_growth_axis_percent": 0.76, "mean_tensile_stress_in_plane_GPa": -3.8, "mean_bond_lengths_A": {"Ge–Ge": 2.415, "Si–Ge": 2.373, "Si–Si": 2.337}, "band_gap_eV": {"HSE06": 0.735, "HSE06 with spin–orbit coupling": 0.693}, "HSE06_valleys_above_conduction_edge_eV": {"Δ": [0.23, 0.23, 0.0], "X": [0.36, 0.36, 0.02], "L": [0.92, 0.92, 0.58, 0.58], "Γ": [1.81]}, "splitting_of_top_two_valence_bands_from_its_parents_under_this_strain_eV": 0.098, "small_cells_own_highest_level_above_the_valence_edge_eV": -0.006, "structure_before_relaxing": {"cell_A": [[7.682, 0.0, 0.0], [0.0, 10.864, 0.0], [0.0, 0.0, 7.93]], "symbols": ["Ge", "Si", "Ge", "Ge", "Ge", "Si", "Si", "Si", "Ge", "Ge", "Si", "Ge", "Ge", "Ge", "Ge", "Si", "Si", "Si", "Si", "Ge", "Si", "Si", "Ge", "Si", "Si", "Ge", "Ge", "Ge", "Si", "Ge", "Si", "Si"], "positions_A": [[0.0, 0.0, 0.991], [0.0, 1.358, 2.974], [1.92, 2.716, 2.974], [1.92, 4.074, 0.991], [0.0, 0.0, 4.956], [0.0, 1.358, 6.939], [1.92, 2.716, 6.939], [1.92, 4.074, 4.956], [0.0, 5.432, 0.991], [0.0, 6.79, 2.974], [1.92, 8.148, 2.974], [1.92, 9.506, 0.991], [0.0, 5.432, 4.956], [0.0, 6.79, 6.939], [1.92, 8.148, 6.939], [1.92, 9.506, 4.956], [3.841, 0.0, 0.991], [3.841, 1.358, 2.974], [5.762, 2.716, 2.974], [5.762, 4.074, 0.991], [3.841, 0.0, 4.956], [3.841, 1.358, 6.939], [5.762, 2.716, 6.939], [5.762, 4.074, 4.956], [3.841, 5.432, 0.991], [3.841, 6.79, 2.974], [5.762, 8.148, 2.974], [5.762, 9.506, 0.991], [3.841, 5.432, 4.956], [3.841, 6.79, 6.939], [5.762, 8.148, 6.939], [5.762, 9.506, 4.956]]}, "structure_after_relaxing": {"cell_A": [[7.682, 0.0, 0.0], [0.0, 10.864, 0.0], [0.0, 0.0, 7.896]], "symbols": ["Ge", "Si", "Ge", "Ge", "Ge", "Si", "Si", "Si", "Ge", "Ge", "Si", "Ge", "Ge", "Ge", "Ge", "Si", "Si", "Si", "Si", "Ge", "Si", "Si", "Ge", "Si", "Si", "Ge", "Ge", "Ge", "Si", "Ge", "Si", "Si"], "positions_A": [[0.0, 0.067, 0.987], [-0.027, 1.374, 2.977], [1.935, 2.7, 2.99], [1.949, 4.041, 0.956], [-0.0, 0.01, 4.935], [0.027, 1.374, 6.893], [1.935, 2.699, 6.879], [1.949, 4.041, 4.962], [-0.0, 5.445, 0.987], [0.03, 6.809, 2.977], [1.939, 8.184, 2.991], [1.95, 9.518, 1.018], [0.0, 5.389, 4.935], [-0.03, 6.809, 6.892], [1.937, 8.185, 6.881], [1.95, 9.519, 4.908], [3.841, 0.061, 0.987], [3.868, 1.322, 2.974], [5.747, 2.699, 2.991], [5.733, 4.041, 1.018], [3.841, 0.012, 4.935], [3.814, 1.322, 6.896], [5.748, 2.7, 6.88], [5.733, 4.041, 4.908], [3.841, 5.44, 0.987], [3.812, 6.749, 2.974], [5.745, 8.185, 2.989], [5.732, 9.518, 0.956], [3.841, 5.391, 4.935], [3.87, 6.749, 6.896], [5.743, 8.184, 6.879], [5.732, 9.519, 4.962]]}}, "superlattice_before_relaxing": {"cell_A": [[7.682, 0.0, 0.0], [0.0, 10.864, 0.0], [0.0, 0.0, 31.156]], "symbols": ["Si", "Si", "Si", "Si", "Si", "Si", "Si", "Si", "Si", "Si", "Si", "Si", "Si", "Si", "Si", "Si", "Si", "Si", "Si", "Si", "Si", "Si", "Si", "Si", "Si", "Si", "Si", "Si", "Si", "Si", "Si", "Si", "Si", "Si", "Si", "Si", "Si", "Si", "Si", "Si", "Si", "Si", "Si", "Si", "Si", "Si", "Si", "Si", "Si", "Si", "Si", "Si", "Si", "Si", "Si", "Si", "Si", "Si", "Si", "Si", "Si", "Si", "Si", "Si", "Ge", "Si", "Ge", "Ge", "Ge", "Si", "Si", "Si", "Ge", "Ge", "Si", "Ge", "Ge", "Ge", "Ge", "Si", "Si", "Si", "Si", "Ge", "Si", "Si", "Ge", "Si", "Si", "Ge", "Ge", "Ge", "Si", "Ge", "Si", "Si", "Ge", "Si", "Ge", "Ge", "Ge", "Si", "Si", "Si", "Ge", "Ge", "Si", "Ge", "Ge", "Ge", "Ge", "Si", "Si", "Si", "Si", "Ge", "Si", "Si", "Ge", "Si", "Si", "Ge", "Ge", "Ge", "Si", "Ge", "Si", "Si"], "positions_A": [[0.0, 0.0, 0.96], [0.0, 1.358, 2.881], [1.92, 2.716, 2.881], [1.92, 4.074, 0.96], [0.0, 0.0, 4.801], [0.0, 1.358, 6.722], [1.92, 2.716, 6.722], [1.92, 4.074, 4.801], [0.0, 0.0, 8.642], [0.0, 1.358, 10.563], [1.92, 2.716, 10.563], [1.92, 4.074, 8.642], [0.0, 0.0, 12.483], [0.0, 1.358, 14.404], [1.92, 2.716, 14.404], [1.92, 4.074, 12.483], [0.0, 5.432, 0.96], [0.0, 6.79, 2.881], [1.92, 8.148, 2.881], [1.92, 9.506, 0.96], [0.0, 5.432, 4.801], [0.0, 6.79, 6.722], [1.92, 8.148, 6.722], [1.92, 9.506, 4.801], [0.0, 5.432, 8.642], [0.0, 6.79, 10.563], [1.92, 8.148, 10.563], [1.92, 9.506, 8.642], [0.0, 5.432, 12.483], [0.0, 6.79, 14.404], [1.92, 8.148, 14.404], [1.92, 9.506, 12.483], [3.841, 0.0, 0.96], [3.841, 1.358, 2.881], [5.762, 2.716, 2.881], [5.762, 4.074, 0.96], [3.841, 0.0, 4.801], [3.841, 1.358, 6.722], [5.762, 2.716, 6.722], [5.762, 4.074, 4.801], [3.841, 0.0, 8.642], [3.841, 1.358, 10.563], [5.762, 2.716, 10.563], [5.762, 4.074, 8.642], [3.841, 0.0, 12.483], [3.841, 1.358, 14.404], [5.762, 2.716, 14.404], [5.762, 4.074, 12.483], [3.841, 5.432, 0.96], [3.841, 6.79, 2.881], [5.762, 8.148, 2.881], [5.762, 9.506, 0.96], [3.841, 5.432, 4.801], [3.841, 6.79, 6.722], [5.762, 8.148, 6.722], [5.762, 9.506, 4.801], [3.841, 5.432, 8.642], [3.841, 6.79, 10.563], [5.762, 8.148, 10.563], [5.762, 9.506, 8.642], [3.841, 5.432, 12.483], [3.841, 6.79, 14.404], [5.762, 8.148, 14.404], [5.762, 9.506, 12.483], [0.0, 0.067, 16.351], [7.655, 1.374, 18.341], [1.935, 2.7, 18.354], [1.949, 4.041, 16.32], [7.682, 0.01, 20.299], [0.027, 1.374, 22.257], [1.935, 2.699, 22.243], [1.949, 4.041, 20.326], [7.682, 5.445, 16.351], [0.03, 6.809, 18.341], [1.939, 8.184, 18.355], [1.95, 9.518, 16.382], [0.0, 5.389, 20.299], [7.652, 6.809, 22.256], [1.937, 8.185, 22.245], [1.95, 9.519, 20.272], [3.841, 0.061, 16.351], [3.868, 1.322, 18.338], [5.747, 2.699, 18.355], [5.733, 4.041, 16.382], [3.841, 0.012, 20.299], [3.814, 1.322, 22.26], [5.748, 2.7, 22.244], [5.733, 4.041, 20.272], [3.841, 5.44, 16.351], [3.812, 6.749, 18.338], [5.745, 8.185, 18.353], [5.732, 9.518, 16.32], [3.841, 5.391, 20.299], [3.87, 6.749, 22.26], [5.743, 8.184, 22.243], [5.732, 9.519, 20.326], [0.0, 0.067, 24.247], [7.655, 1.374, 26.237], [1.935, 2.7, 26.25], [1.949, 4.041, 24.216], [7.682, 0.01, 28.195], [0.027, 1.374, 30.153], [1.935, 2.699, 30.139], [1.949, 4.041, 28.221], [7.682, 5.445, 24.247], [0.03, 6.809, 26.237], [1.939, 8.184, 26.251], [1.95, 9.518, 24.278], [0.0, 5.389, 28.195], [7.652, 6.809, 30.152], [1.937, 8.185, 30.141], [1.95, 9.519, 28.168], [3.841, 0.061, 24.247], [3.868, 1.322, 26.234], [5.747, 2.699, 26.251], [5.733, 4.041, 24.278], [3.841, 0.012, 28.195], [3.814, 1.322, 30.156], [5.748, 2.7, 30.14], [5.733, 4.041, 28.168], [3.841, 5.44, 24.247], [3.812, 6.749, 26.234], [5.745, 8.185, 26.249], [5.732, 9.518, 24.216], [3.841, 5.391, 28.195], [3.87, 6.749, 30.156], [5.743, 8.184, 30.139], [5.732, 9.519, 28.221]]}, "superlattice_after_relaxing": {"cell_A": [[7.682, 0.0, 0.0], [0.0, 10.864, 0.0], [0.0, 0.0, 31.156]], "symbols": ["Si", "Si", "Si", "Si", "Si", "Si", "Si", "Si", "Si", "Si", "Si", "Si", "Si", "Si", "Si", "Si", "Si", "Si", "Si", "Si", "Si", "Si", "Si", "Si", "Si", "Si", "Si", "Si", "Si", "Si", "Si", "Si", "Si", "Si", "Si", "Si", "Si", "Si", "Si", "Si", "Si", "Si", "Si", "Si", "Si", "Si", "Si", "Si", "Si", "Si", "Si", "Si", "Si", "Si", "Si", "Si", "Si", "Si", "Si", "Si", "Si", "Si", "Si", "Si", "Ge", "Si", "Ge", "Ge", "Ge", "Si", "Si", "Si", "Ge", "Ge", "Si", "Ge", "Ge", "Ge", "Ge", "Si", "Si", "Si", "Si", "Ge", "Si", "Si", "Ge", "Si", "Si", "Ge", "Ge", "Ge", "Si", "Ge", "Si", "Si", "Ge", "Si", "Ge", "Ge", "Ge", "Si", "Si", "Si", "Ge", "Ge", "Si", "Ge", "Ge", "Ge", "Ge", "Si", "Si", "Si", "Si", "Ge", "Si", "Si", "Ge", "Si", "Si", "Ge", "Ge", "Ge", "Si", "Ge", "Si", "Si"], "positions_A": [[0.0, 0.007, 0.954], [-0.001, 1.357, 2.879], [1.919, 2.712, 2.876], [1.922, 4.064, 0.954], [0.0, -0.004, 4.795], [-0.0, 1.358, 6.713], [1.921, 2.715, 6.71], [1.92, 4.076, 4.793], [0.0, 0.0, 8.633], [0.0, 1.356, 10.554], [1.92, 2.715, 10.549], [1.921, 4.072, 8.63], [-0.0, -0.006, 12.473], [0.001, 1.377, 14.37], [1.928, 2.703, 14.361], [1.922, 4.079, 12.462], [-0.0, 5.414, 0.987], [0.001, 6.79, 2.886], [1.919, 8.147, 2.878], [1.923, 9.527, 0.976], [-0.0, 5.433, 4.803], [0.0, 6.791, 6.719], [1.921, 8.147, 6.719], [1.921, 9.504, 4.798], [-0.0, 5.429, 8.633], [-0.0, 6.789, 10.549], [1.92, 8.147, 10.555], [1.921, 9.507, 8.637], [0.0, 5.431, 12.466], [-0.001, 6.812, 14.363], [1.928, 8.143, 14.387], [1.923, 9.506, 12.475], [3.84, 0.007, 0.951], [3.842, 1.361, 2.874], [5.763, 2.711, 2.889], [5.76, 4.074, 0.982], [3.841, -0.003, 4.791], [3.841, 1.357, 6.713], [5.761, 2.715, 6.717], [5.762, 4.077, 4.801], [3.841, 0.001, 8.637], [3.841, 1.359, 10.56], [5.762, 2.715, 10.556], [5.761, 4.072, 8.637], [3.841, -0.006, 12.478], [3.84, 1.352, 14.398], [5.755, 2.705, 14.376], [5.76, 4.078, 12.472], [3.841, 5.413, 0.983], [3.84, 6.794, 2.88], [5.763, 8.148, 2.866], [5.759, 9.516, 0.948], [3.841, 5.434, 4.799], [3.841, 6.79, 6.719], [5.761, 8.148, 6.712], [5.761, 9.504, 4.789], [3.841, 5.43, 8.637], [3.841, 6.792, 10.555], [5.762, 8.147, 10.547], [5.761, 9.507, 8.63], [3.841, 5.431, 12.472], [3.842, 6.785, 14.393], [5.754, 8.141, 14.372], [5.759, 9.507, 12.465], [0.001, 0.059, 16.357], [7.655, 1.375, 18.342], [1.937, 2.703, 18.358], [1.948, 4.051, 16.327], [7.682, 0.014, 20.304], [0.028, 1.374, 22.265], [1.936, 2.701, 22.254], [1.95, 4.039, 20.334], [7.682, 5.463, 16.323], [0.029, 6.808, 18.335], [1.94, 8.185, 18.356], [1.949, 9.495, 16.363], [0.0, 5.387, 20.296], [7.651, 6.808, 22.258], [1.937, 8.187, 22.246], [1.95, 9.521, 20.273], [3.841, 0.054, 16.36], [3.868, 1.319, 18.344], [5.745, 2.705, 18.345], [5.733, 4.04, 16.358], [3.841, 0.015, 20.308], [3.814, 1.324, 22.268], [5.748, 2.702, 22.248], [5.732, 4.038, 20.271], [3.841, 5.459, 16.33], [3.812, 6.744, 18.339], [5.743, 8.184, 18.369], [5.734, 9.506, 16.331], [3.841, 5.388, 20.301], [3.871, 6.749, 22.262], [5.743, 8.186, 22.252], [5.732, 9.522, 20.337], [-0.0, 0.068, 24.256], [7.655, 1.376, 26.246], [1.936, 2.702, 26.266], [1.95, 4.042, 24.229], [7.682, 0.016, 28.206], [0.026, 1.354, 30.187], [1.929, 2.711, 30.182], [1.948, 4.036, 28.245], [7.682, 5.449, 24.256], [0.03, 6.81, 26.253], [1.94, 8.186, 26.26], [1.951, 9.518, 24.284], [-0.0, 5.389, 28.214], [7.653, 6.786, 30.195], [1.929, 8.191, 30.156], [1.948, 9.519, 28.178], [3.841, 0.062, 24.253], [3.869, 1.321, 26.239], [5.745, 2.701, 26.259], [5.732, 4.042, 24.284], [3.841, 0.017, 28.201], [3.815, 1.328, 30.161], [5.754, 2.711, 30.17], [5.734, 4.036, 28.182], [3.841, 5.443, 24.253], [3.811, 6.747, 26.244], [5.743, 8.187, 26.266], [5.731, 9.517, 24.228], [3.841, 5.39, 28.208], [3.87, 6.755, 30.165], [5.751, 8.19, 30.17], [5.734, 9.518, 28.241]]}, "run_times": ["r²SCAN+rVV10 relaxation of a strained layer in VASP, 2 runs (4 to 32 atoms): 40 to 872 s each on 16 vCPUs (AMD EPYC, Intel Xeon).", "r²SCAN and HSE06 levels of a strained layer in VASP, 2 runs (4 to 32 atoms): 31 to 1,861 s each on 16 vCPUs (AMD EPYC, Intel Xeon).", "r²SCAN levels of a strained layer, without and with spin–orbit coupling, in VASP, 2 runs (4 to 32 atoms): 21 to 417 s each on 16 vCPUs (AMD EPYC, Intel Xeon).", "r²SCAN relaxation of the superlattice in VASP (128 atoms): 952 s on 60 vCPUs (AMD EPYC)."]}